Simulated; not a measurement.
{"formula": "Ge2AsS2", "space_group": "C2/m", "property": "surface energy and work function", "of": {"face": "(1 0 0)", "termination": "S, with S at 0.46 Å and Ge at 0.62 Å beneath it as cut"}, "method": {"name": "r²SCAN+rVV10 on a slab", "program": "dft"}, "notes": ["The cut breaks no bond between nearest neighbours.", "The slab is bare and stoichiometric. A learned potential (PET-OMat) chose its cut and starting positions, from which r²SCAN+rVV10 relaxed it, with its middle held."], "caution": "Some of these results are doubtful; see the notes after them.", "values": {"surface_energy_J_per_m2": null, "work_function_eV": null}, "structure": {"cell": {"a": 19.172, "b": 3.482, "c": 7.141, "beta": 97.17}, "sites": [["Ge", "4i", 0.1053, 0, 0.3783], ["Ge", "4i", 0.3371, 0, 0.0869], ["As", "4i", 0.2378, 0, 0.3831], ["S", "4i", 0.0969, 0, 0.759], ["S", "4i", 0.4273, 0, 0.8272]], "relaxed_in": "r²SCAN+rVV10", "starting_structure": "a calculated one from the Alexandria database", "slab": {"atoms": 20, "thickness_A": 19.0, "surface_cell": {"a": 3.48, "b": 7.14, "gamma": 90.0}}}, "ground_state": {"method": "r²SCAN+rVV10", "program": "dft", "energy_above_hull_meV_per_atom": 197, "magnetic_order": "none"}, "notes_on_the_results": {"notes": ["More than 3.5 Å below the face, neighbouring atoms move 0.5 Å against each other as the slab relaxes, so it may no longer be a piece of this crystal. The relaxed slab lies lower in energy than the crystal. So its figures are unreliable, and none is given as a value.", "The remaining notes are on the crystal's structure and ground state.", "Started from a learned potential's guess instead, DFT relaxes the crystal into another form, with space group C2/m and 22.35 Å³ per atom, which is 44 meV per atom lower, and which the energy above the hull doesn't count."], "on_the_method": {"known_error": "None applies, since it gives no value."}}, "run_times": {"this_property": ["The learned potential PET-OMat, first guess at the structure, which DFT may not use (10 atoms): 14 s on 4 vCPUs (AMD EPYC).", "The learned potential PET-OMat, screening and relaxations of candidate slabs, 3 runs (at most 112 atoms): from 52 s (1 face) to 6.2 min (14 faces) on 16 vCPUs (AMD EPYC), summing to 8.6 min.", "r²SCAN+rVV10 relaxation in a fixed cell, 4 runs (cell with vacuum): from 55 s (20 atoms, 66 k-points, 15 steps) to 3.8 min (60 atoms, 24 k-points, 11 steps) on 16 vCPUs (AMD EPYC), summing to 7.6 min.", "r²SCAN+rVV10 single point, 7 runs: from 20 s (20 atoms, 128 k-points, cell with vacuum) to 84 s (60 atoms, 40 k-points, cell with vacuum) on 16 vCPUs (AMD EPYC), summing to 5.3 min.", "Together these used 5.8 vCPU-hours.", "These runs were for 4 cuts of its faces together."]}}